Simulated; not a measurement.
{"formula": "PuMnBe2H8", "space_group": "P-31m", "property": "refractive index and optical absorption", "method": {"name": "r²SCAN by independent particles, moved to HSE06's gap, without excitons, local fields, phonons or spin–orbit coupling", "program": "dft", "known_error": "We have no test on magnets, and in our tests on 54 other crystals with direct gaps over 1.2 eV, it missed the refractive index measured below the gap by 3% on average."}, "notes": ["Spin–orbit coupling, which is left out, splits a partly filled f shell, and may change the gap and this spectrum markedly.", "The onsets share the error of HSE06's gap. We have no test on such magnets, and in our tests on four magnetic dioxides of actinides HSE06 missed the measured gap by 0.3 eV on average.", "The remaining notes are on the crystal's structure and ground state.", "A partly filled 5f shell has several states in r²SCAN, and a calculation can end in one that is up to 0.1 eV per atom above the lowest, with another gap and another ranking of the magnetic orders.", "r²SCAN puts the filled 5f levels of plutonium too high and the empty ones too low, so the real gap may be much wider than r²SCAN's.", "r²SCAN can choose the wrong magnetic order, or give one to a crystal that really has none."], "caution": "Some of these results are doubtful; see the notes after them.", "structure": {"cell": {"a": 4.044, "c": 6.232}, "sites": [["Pu", "1a", 0, 0, 0], ["Mn", "1b", 0, 0, 0.5], ["Be", "2d", "1/3", "2/3", 0.5], ["H", "2c", "1/3", "2/3", 0], ["H", "6k", 0.315, 0, 0.3433]], "relaxed_in": "r²SCAN", "starting_structure": "a calculated one from the Alexandria database"}, "values": {"refractive_index_at_long_wavelengths": 2.43, "electronic_permittivity": 5.91, "refractive_index_at_589_nm": 2.55, "refractive_index_at_589_nm_by_polarisation": {"across c": 2.6, "along c": 2.44}, "birefringence_at_long_wavelengths": 0.165, "birefringence_at_589_nm": 0.227, "abbe_number": null, "onset_of_direct_absorption_at_1_per_μm_eV": 2.91, "onset_above_band_gap_eV": 0.42, "onset_of_direct_absorption_at_10_per_μm_eV": 2.97, "direct_absorption_at_589_nm_per_μm": 0, "efficiency_of_an_ideal_solar_cell_0.5_μm_thick_by_direct_absorption_percent": 4.6}, "ground_state": {"method": "r²SCAN", "program": "dft", "energy_above_hull_meV_per_atom": 23, "magnetic_order": "antiferromagnetic"}, "notes_on_the_results": {"notes": ["Every transition is moved up by 2.14 eV, which makes the least direct gap 2.65 eV, as in HSE06. The band gap in HSE06 is 2.49 eV, and without phonons nothing is absorbed between the two.", "The transition across r²SCAN's least direct gap is forbidden or nearly so: its Kane energy 2|p|²/m is under 0.01 eV. No transition at that point up to 3.0 eV higher has a mean Kane energy of 1 eV.", "Some polarisation reaches 1 per μm at 2.90 eV, and at 3.07 eV all of them do, a spread of 0.17 eV. By axis, it is first reached at 2.91 eV across c and 2.99 eV along c.", "Up to 10 eV, the mean ε₂, smoothed by 0.1 eV, has 5 peaks, of which the lowest in energy and the most prominent are 2.1 at 3.0 eV, 3.5 at 4.2 eV, 6.2 at 6.6 eV and 6.7 at 7.5 eV.", "The mean index rises by 0.1228 from 656 to 486 nm, for an Abbe number of 12.6, which doesn't count, since the crystal absorbs at or near those wavelengths.", "Sunlight (AM1.5G) offers 6.3 mA/cm² above the band gap of 2.49 eV, of which a film 500 nm thick on a mirror, with no reflection at its front, absorbs 2.3 by direct transitions. With only the radiative loss of a perfect absorber with that gap, a film's efficiency would be 4.6%. That is as uncertain as the absorption near the edge.", "The shift exceeds the gap that it corrects, so the strength of the absorption near the edge is uncertain. Where that absorption is strong, the index is uncertain too, even at long wavelengths. In a magnet one shift for all transitions is crude, and those within an ion's own shell, which colour many such crystals, are missing. Its magnetic order, with its orbitals, has less symmetry than the given structure, and so adds to any difference between polarisations. Domains, or warmth, would average that part out. With Pu, spin–orbit coupling could lower the edge by anything from almost nothing to about 1.2 eV, and no value from this spectrum is corrected for that. If p, d or f levels of Pu form a band edge, spin–orbit coupling mixes them, which can brighten a weak or forbidden transition, though not one that parity forbids, and can shrink the spread between polarisations. r²SCAN misplaces the f levels of Pu, so the transitions from or to them are unreliable.", "The order of its spins splits polarisations that the given structure makes alike, so the spread of the onsets is unsure, and the birefringence may owe something to that order.", "The remaining notes are on the crystal's structure and ground state.", "The crystal's relaxation moved far from the starting structure.", "The crystal's relaxation began in space group P-3 with 12 atoms in the primitive cell, and ended within 0.03 Å of the higher symmetry of space group P-31m.", "The ground state's moments on plutonium are the spins alone, without the orbital moments that spin–orbit coupling brings. The real moments on plutonium, and their order, may be quite different, or they may vanish."]}, "run_times": {"this_property": ["HSE06 single point with band energies, 2 runs (24 atoms, 40 k-points, bands at 4 k-points, spin-polarised): 2.3 to 5.8 min each on 16 vCPUs.", "PBEsol+U single point, 2 runs (24 atoms, 12 k-points, spin-polarised): 10 to 27 s each on 4 vCPUs (Intel Xeon).", "PBEsol+U search for the lowest filling of the orbitals (24 atoms, 12 k-points, spin-polarised, light settings): 69 s on 4 vCPUs (Intel Xeon).", "r²SCAN single point with independent-particle optics, 2 runs (24 atoms, 576 k-points, spin-polarised): 5.4 min (1 k-point for the optics, 63 empty bands) and 25 min (84 empty bands, k·p interpolation between the k-points) on 16 vCPUs.", "r²SCAN single point with independent-particle optics, with its SCF unconverged (24 atoms, 576 k-points, 1 k-point for the optics, 63 empty bands, spin-polarised): 9.7 min on 16 vCPUs (Intel Xeon).", "Together these used 13 vCPU-hours."]}}